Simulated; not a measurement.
{"formula": "Sc6Fe2Ir", "space_group": "Immm", "property": "Mössbauer parameters", "of": {"nucleus": "193Ir"}, "method": {"name": "r²SCAN", "program": "dft", "known_error": "These runs use the DFT code's usual PAW data, as the ground state did."}, "notes": ["The hyperfine field rests on the calculated magnetic order, leaves out its orbital and dipolar parts, which can be as large, and isn't given as a value. It has hardly been tested at this nucleus, and may be several times off.", "Spin–orbit coupling is left out, which can move the gradients at and beside Ir. In our tests it moved some heavy elements' by next to nothing, and Bi's in Bi₂Se₃ by over half.", "The gradients are those of the magnetic state, whose order, uneven filling of the orbitals or slight distortion can give a site a gradient or an asymmetry that the structure's symmetry forbids.", "Where the asymmetry is near 1, the signs and Vzz's axis say little.", "The remaining notes are on the crystal's structure and ground state.", "r²SCAN puts the magnetic metals Cr, Fe and Co too low in energy beside many of their compounds, so one that has been made can seem unstable, most of all where that element is among its competing phases.", "r²SCAN can give a metal moments that are too large, or that the real one lacks, and can choose the wrong order."], "caution": "The crystal's structure or ground state is in some doubt; see the notes after the results.", "values": {"sites": {"Ir1": {"isomer_shift_mm_per_s": 1.74, "quadrupole_splitting_mm_per_s": -1.14, "Vzz_1e21_V_per_m2": -6.47, "asymmetry": 0.94, "Vzz_axis": "at 40° to its shortest bond (to Sc)", "contact_hyperfine_field_T": null}, "Ir2": {"isomer_shift_mm_per_s": 2.02, "quadrupole_splitting_mm_per_s": -8.45, "Vzz_1e21_V_per_m2": -48.5, "asymmetry": 0.91, "Vzz_axis": "along c", "contact_hyperfine_field_T": null}}, "mean_isomer_shift_mm_per_s": 1.88}, "structure": {"cell": {"a": 8.716, "b": 8.734, "c": 9.147}, "sites": [["Sc", "8l", 0, 0.1752, 0.2089], ["Sc", "8m", 0.324, 0, 0.2594], ["Sc", "8n", 0.3089, 0.2631, 0], ["Fe", "4e", 0.1321, 0, 0], ["Fe", "4g", 0, 0.3788, 0], ["Ir", "2b", 0, 0.5, 0.5], ["Ir", "2c", 0.5, 0.5, 0]], "relaxed_in": "r²SCAN", "starting_structure": "a calculated one from the Alexandria database"}, "ground_state": {"method": "r²SCAN", "program": "dft", "energy_above_hull_meV_per_atom": 99, "magnetic_order": "antiferromagnetic"}, "notes_on_the_results": {"notes": ["The parameters are for atoms at rest. Velocities are for the γ ray of 73 keV. The splitting has the sign of eQVzz, for the ground level's tabulated quadrupole moment Q of +751 mb (Stone, IAEA, INDC(NDS)-0833, 2021). A site's number counts its element's sites in the structure's order.", "At Ir1 the calculation gives a contact hyperfine field of zero.", "At Ir2 the calculation gives a contact hyperfine field of zero.", "By Löwdin's projections in the DFT code, Ir1's d orbitals hold 8.12 electrons, and dxy + dx²−y² − (dxz + dyz)/2 − dz² is +0.01, with z along the axis of Vzz; Ir2's d orbitals hold 8.21 electrons, and dxy + dx²−y² − (dxz + dyz)/2 − dz² is +0.02, with z along the axis of Vzz. These counts move charge from anions to cations, so they compare only between sites with like neighbours, and to about 0.03 electron. A positive imbalance makes Vzz more positive, but uneven p orbitals, which aren't counted, often outweigh it.", "The isomer shift is against Ir metal, from the density at the nucleus by a straight line that is fitted to the measured shifts of 7 sites. So few sites make the known error itself unsure, and five of them are complex ions, which we calculated in salts of our own choice.", "The remaining notes are on the crystal's structure and ground state.", "In its magnetic order, a distortion strains the crystal by up to 0.6% and shifts atoms by up to 0.03 Å, which is averaged out in the structure that is given."]}, "run_times": {"this_property": ["r²SCAN single point with electric field gradients (36 atoms, 144 k-points, spin-polarised): 3.9 min on 16 vCPUs (Intel Xeon).", "r²SCAN single point with electric field gradients on a coarser k-mesh as a check (36 atoms, 96 k-points, spin-polarised): 5.1 min on 16 vCPUs (Intel Xeon).", "r²SCAN single point (36 atoms, 128 k-points, spin-polarised): 4.6 min on 16 vCPUs (Intel Xeon).", "Together these used 3.6 vCPU-hours."]}}